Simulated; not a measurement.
{"formula": "Nb4ZnC2S", "space_group": "P-6m2", "property": "orbital make-up of the electronic states", "method": {"name": "r²SCAN, with Löwdin's projections of the states", "program": "our DFT code", "known_error": "In our tests on 61 crystals, our DFT code and VASP agreed within 0.05 eV on a centre and 1 point on a share nine times in ten, but another choice of orbitals often changes a share by 10 to 60% of itself, and typically moves a centre by 0.1 eV, or by 0.3 for an early metal's d and 0.7 for a metal's p."}, "notes": ["Our DFT code projects the states on free atoms' orbitals, made orthogonal by Löwdin's method, and our own script averages over energy, so counts and shares are approximate.", "A shell's centre is the mean energy of the middle 80% of its filled states, over all its element's atoms, and its marks are the means around their 10% and 90% points. Its count includes its share of the bonds, so a formally empty shell has one too.", "In our tests against measurement (in arXiv:1505.05245 and arXiv:2007.11150), r²SCAN put the d states of Zn and Cd 1.6 to 3.2 eV too high.", "Energies are from the Fermi level, and states are counted down to −17 eV. A shell may have gaps between its marks, so its centre is a mean and needn't be a level. Weight in a distant band can pull a mark far out, and the centre too.", "Densities of states are of both spins, and are converged to about 5%, except beside narrow peaks and in dips. Those at the Fermi level are averaged over about 0.1 eV, so beside a steep edge they take in its tail.", "The rest of the states lies in shells that aren't named, such as most elements' outer s, or in no orbital, as between the atoms. Most metals' empty p shells aren't projected on, so their neighbours' counts and shares take in part of that weight."], "structure": {"cell": {"a": 3.23, "c": 12.505}, "sites": [["Nb", "2g", 0, 0, 0.3581], ["Nb", "2h", "1/3", "2/3", 0.1729], ["Zn", "1a", 0, 0, 0], ["C", "2i", "2/3", "1/3", 0.2611], ["S", "1d", "1/3", "2/3", 0.5]], "relaxed_in": "r²SCAN", "starting_structure": "a calculated one from the Open Quantum Materials Database"}, "values": {"filled_shells": {"Nb 4d": {"electrons_per_atom": 4.2, "centre_eV": -3.56, "lower_mark_eV": -8.7, "upper_mark_eV": -0.7}, "Zn 3d": {"electrons_per_atom": 9.9, "centre_eV": -7.0, "lower_mark_eV": -7.2, "upper_mark_eV": -6.8}, "C 2p": {"electrons_per_atom": 3.2, "centre_eV": -4.85, "lower_mark_eV": -6.2, "upper_mark_eV": -3.5}, "S 3p": {"electrons_per_atom": 4.5, "centre_eV": -6.02, "lower_mark_eV": -7.8, "upper_mark_eV": -3.5}}, "states_at_the_fermi_level_per_eV_per_atom": 0.49, "mean_states_per_eV_per_atom_in_ranges_from_the_fermi_level": {"−1.5 to 0 eV": 0.46, "−0.3 to 0 eV": 0.4, "0 to 0.3 eV": 0.5, "0 to 1.5 eV": 0.57}, "shares_at_the_fermi_level_percent": {"Nb 4d": 81, "C 2p": 4, "S 3p": 3, "Zn 3d": 1, "the rest": 11}, "states_at_the_fermi_level_per_eV_per_atom_of_its_element": {"Nb 4d": 0.8, "Zn 3d": 0.023, "C 2p": 0.085, "S 3p": 0.12}}, "ground_state": {"method": "r²SCAN", "program": "our DFT code", "energy_above_hull_meV_per_atom": 52, "magnetic_order": "none"}, "notes_on_the_results": {"notes": ["Within 1.5 eV of the Fermi level the density of states, per eV and atom and averaged over about 0.1 eV, is highest (0.86) at the upper end of that range. Within 1.5 eV of the Fermi level it is lowest (0.20) at −0.55 eV."]}, "run_times": {"this_property": ["Our DFT code, r²SCAN single point with density of states (8 atoms, 507 k-points, 3,174-point k-mesh for the density of states): 49 s on 4 vCPUs (AMD EPYC)."]}}